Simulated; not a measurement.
{"formula": "ZnSnTeO6", "space_group": "P-31c", "property": "electric field gradients and quadrupole couplings", "method": {"name": "r²SCAN", "program": "dft", "known_error": "In our tests on 74 crystals, 83 quadrupole couplings of various elements lay typically 10% from the measured ones, and within 25% four times in five, though small ones can be far off."}, "notes": ["The gradients are for atoms at rest. Vzz is the tensor's principal value of largest size. A coupling is the size of eQVzz/h, for the isotope's tabulated quadrupole moment Q (Stone, IAEA, INDC(NDS)-0833, 2021).", "Spin–orbit coupling is left out, which can move the gradients at and beside Sn and Te. In our tests it moved some heavy elements' by next to nothing, and Bi's in Bi₂Se₃ by over half.", "The remaining notes are on the crystal's structure and ground state.", "The gap of an oxide of Zn, Cd, In or tetravalent Sn in r²SCAN is often half the real one."], "caution": "Some of these results are doubtful; see the notes after them.", "structure": {"cell": {"a": 5.11, "c": 8.881}, "sites": [["Zn", "2c", "1/3", "2/3", 0.25], ["Sn", "2b", 0, 0, 0], ["Te", "2d", "2/3", "1/3", 0.25], ["O", "12i", 0.0218, 0.3519, 0.6291]], "relaxed_in": "r²SCAN", "starting_structure": "a calculated one from the Alexandria database"}, "values": {"sites": {"Zn": {"Vzz_1e21_V_per_m2": 1.65, "asymmetry": 0.0, "Vzz_axis": "along c", "isotope": "67Zn", "quadrupole_coupling_size_MHz": 4.86, "highest_NQR_line_MHz": 1.46}, "Sn": {"Vzz_1e21_V_per_m2": 0.02, "asymmetry": 0.0}, "Te": {"Vzz_1e21_V_per_m2": 0.25, "asymmetry": 0.0}, "O": {"Vzz_1e21_V_per_m2": 12.6, "asymmetry": 0.9, "isotope": "17O", "quadrupole_coupling_size_MHz": 7.79, "highest_NQR_line_MHz": 2.09}}}, "ground_state": {"method": "r²SCAN", "program": "dft", "energy_above_hull_meV_per_atom": 47, "magnetic_order": "none"}, "notes_on_the_results": {"notes": ["Where the asymmetry is near 1, Vzz's sign and axis say little.", "The remaining notes are on the crystal's structure and ground state.", "The crystal lies 47 meV per atom above another structure of this formula, one built by analogy with a form of MnSnTeO₆, in space group P321."]}, "run_times": {"this_property": ["r²SCAN single point with electric field gradients (18 atoms, 320 k-points): 14 s on 4 vCPUs (AMD EPYC)."]}}